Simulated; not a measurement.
{"formula": "MnAu14Zn", "space_group": "Amm2", "property": "relaxed structure and formation energy", "method": {"name": "r²SCAN", "program": "dft", "known_error": "On magnetic metals in our tests, it missed measured formation enthalpies by 0.08 eV per atom and volumes by 2% on average. Its competing phases and elements may have used any of our builds. Put on one zero, their energies agreed within 0.13 meV per atom in nine of ten, but about one magnetic run in fifty ended in another state."}, "notes": ["A learned potential took the relaxation's first steps, and DFT finished it. No distortion of lower symmetry was looked for, except any that an order of spins or orbitals brings, so the crystal may be unstable against one.", "The values with spin–orbit coupling rest on a further run, with no atom moved and the spins started along c. All the others leave it out.", "The hull is built from a list of measured and predicted phases of these elements, in the same method. Most of those were relaxed by a learned potential and then loosely by DFT, which in a few left the potential's cell as it was.", "In our tests the cohesive energies of 22 transition metals missed by 0.4 eV per atom on average, and a compound carries its elements' errors in proportion.", "The states at the Fermi level are averaged over about 0.1 eV.", "A label such as Au1 counts that element's sites, in the structure's order.", "The formation energy is relative to antiferromagnetic δ-Mn (lower in r²SCAN than its usual form), fcc Au and hcp Zn.", "Our list of phases has no other structure of this formula, so none was compared.", "r²SCAN can give a metal moments that are too large, or that the real one lacks, and can choose the wrong order."], "values": {"formation_energy_eV_per_atom": -0.064, "energy_above_hull_meV_per_atom": 35, "cohesive_energy_eV_per_atom": 3.35, "band_gap_eV": 0.0, "states_at_fermi_level_per_eV_per_atom": 0.31, "unenhanced_sommerfeld_coefficient_mJ_per_K2_per_mol_of_atoms": 0.72, "density_g_per_cm3": 17.32, "volume_Å3_per_atom": 17.25, "magnetic_order": "antiferromagnetic", "kind_of_order_is_decided_in_this_method": true, "net_moment_μB_per_formula_unit": 0.0, "formation_energy_with_spin_orbit_eV_per_atom": -0.068, "band_gap_with_spin_orbit_eV": 0.0, "states_at_fermi_level_with_spin_orbit_per_eV_per_atom": 0.32, "dimensions_of_bonding": 3, "is_polar": true, "nearest_neighbours_Å": {"Au–Zn": 2.78, "Mn–Au": 2.79, "Au–Au": 2.85}, "neighbours": {"Mn": "10 Au at 2.79 to 2.90 Å and 2 Zn at 2.96 Å [anticuboctahedron]", "Au1, Au2 and Au6": "12 Au at 2.86 to 2.99 Å [anticuboctahedron]", "Au3": "11 Au at 2.85 to 2.96 Å and 1 Zn at 2.89 Å [cuboctahedron]", "Au4": "11 Au at 2.85 to 2.96 Å and 1 Mn at 2.89 Å [cuboctahedron]", "Au5": "8 Au at 2.85 to 2.97 Å, 2 Mn at 2.85 and 2.90 Å and 2 Zn at 2.86 and 2.90 Å [anticuboctahedron]", "Au7": "1 Zn at 2.78 Å, 1 Mn at 2.79 Å and 10 Au at 2.85 to 2.99 Å [cuboctahedron]", "Zn": "10 Au at 2.78 to 2.90 Å and 2 Mn at 2.96 Å [anticuboctahedron]"}, "lowest_mixture_of_other_formulas": [{"formula": "Au", "share_of_atoms": 0.438}, {"formula": "MnAu4", "space_group": "I4/m", "share_of_atoms": 0.312, "formation_energy_eV_per_atom": -0.199, "structure_is_from": "the Materials Project"}, {"formula": "Au3Zn", "space_group": "Cmce", "share_of_atoms": 0.25, "formation_energy_eV_per_atom": -0.149, "structure_is_from": "the Materials Project"}], "energy_above_that_mixture_meV_per_atom": 35}, "structure": {"cell": {"a": 9.425, "b": 5.928, "c": 9.877}, "sites": [["Mn", "2a", 0, 0, 0], ["Au", "2b", 0.5, 0, 0.154], ["Au", "2b", 0.5, 0, 0.6545], ["Au", "4c", 0.247, 0, 0.3271], ["Au", "4c", 0.2479, 0, 0.8287], ["Au", "4d", 0, 0.2502, 0.2529], ["Au", "4e", 0.5, 0.2492, 0.4065], ["Au", "8f", 0.2376, 0.2487, 0.5744], ["Zn", "2a", 0, 0, 0.5]], "relaxed_in": "r²SCAN", "before_relaxation": {"source": "a calculated one from the Alexandria database", "space_group": "Amm2", "cell": {"a": 9.386, "b": 5.992, "c": 10.113}, "sites": [["Mn", "2a", 0, 0, 0], ["Au", "2b", 0.5, 0, 0.159], ["Au", "2b", 0.5, 0, 0.6592], ["Au", "4c", 0.2481, 0, 0.3306], ["Au", "4c", 0.2478, 0, 0.8317], ["Au", "4d", 0, 0.2495, 0.2532], ["Au", "4e", 0.5, 0.2495, 0.4117], ["Au", "8f", 0.2383, 0.2496, 0.577], ["Zn", "2a", 0, 0, 0.5002]]}}, "run_times": {"relaxation_and_ground_state": ["The learned potential PET-OMat, first guess at the structure, which DFT may not use (16 atoms): 12 s on 4 vCPUs (AMD EPYC).", "r²SCAN single point (16 atoms, 32 k-points, spin-polarised): 42 s on 4 vCPUs (Intel Xeon).", "r²SCAN single point, 10 runs (spin-polarised): from 19 s (16 atoms, 144 k-points, light settings) to 3.4 min (32 atoms, 280 k-points) on 16 vCPUs (Intel Xeon), summing to 14 min.", "r²SCAN relaxation, 3 runs (spin-polarised): from 67 s (16 atoms, 144 k-points, 6 steps) to 7.5 min (32 atoms, 280 k-points, 9 steps) on 16 vCPUs (Intel Xeon), summing to 12 min.", "r²SCAN single point with band energies (32 atoms, 280 k-points, bands at 111 k-points, spin-polarised): 10 min on 16 vCPUs (Intel Xeon).", "r²SCAN single point with density of states (32 atoms, 45 k-points, 360-point k-mesh for the density of states, spin-polarised): 2.7 min on 16 vCPUs (AMD EPYC).", "r²SCAN+SOC single point with density of states (32 atoms, 45 k-points, 360-point k-mesh for the density of states): 8.3 min on 16 vCPUs (Intel Xeon).", "Together these used 13 vCPU-hours."]}}